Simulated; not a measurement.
{"formula": "TaNbRu", "space_group": "P3m1", "property": "orbital make-up of the electronic states", "method": {"name": "r²SCAN, with Löwdin's projections of the states", "program": "our DFT code", "known_error": "In our tests on 61 crystals, our DFT code and VASP agreed within 0.05 eV on a centre and 1 point on a share nine times in ten, but another choice of orbitals often changes a share by 10 to 60% of itself, and typically moves a centre by 0.1 eV, or by 0.3 for an early metal's d and 0.7 for a metal's p."}, "notes": ["Our DFT code projects the states on free atoms' orbitals, made orthogonal by Löwdin's method, and our own script averages over energy, so counts and shares are approximate.", "A shell's centre is the mean energy of the middle 80% of its filled states, over all its element's atoms, and its marks are the means around their 10% and 90% points. Its count includes its share of the bonds, so a formally empty shell has one too.", "Energies are from the Fermi level, and states are counted down to −12 eV, or −17 for Ta 5d and Nb 4d. A shell may have gaps between its marks, so its centre is a mean and needn't be a level. Weight in a distant band can pull a mark far out, and the centre too.", "Densities of states are of both spins, and are converged to about 5%, except beside narrow peaks and in dips. Those at the Fermi level are averaged over about 0.1 eV, so beside a steep edge they take in its tail.", "The rest of the states lies in shells that aren't named, such as most elements' outer s, or in no orbital, as between the atoms. Most metals' empty p shells aren't projected on, so their neighbours' counts and shares take in part of that weight.", "These states are calculated without spin–orbit coupling, which would split Ta 5d."], "structure": {"cell": {"a": 4.511, "c": 5.547}, "sites": [["Ta", "1a", 0, 0, 0], ["Ta", "1b", "1/3", "2/3", 0.3287], ["Nb", "1a", 0, 0, 0.4997], ["Nb", "1c", "2/3", "1/3", 0.6648], ["Ru", "1b", "1/3", "2/3", 0.8386], ["Ru", "1c", "2/3", "1/3", 0.16]], "relaxed_in": "r²SCAN", "starting_structure": "a calculated one from the Open Quantum Materials Database"}, "values": {"filled_shells": {"Ta 5d": {"electrons_per_atom": 3.8, "centre_eV": -2.87, "lower_mark_eV": -4.8, "upper_mark_eV": -0.9}, "Nb 4d": {"electrons_per_atom": 4.3, "centre_eV": -2.4, "lower_mark_eV": -4.7, "upper_mark_eV": -0.7}, "Ru 4d": {"electrons_per_atom": 7.2, "centre_eV": -3.23, "lower_mark_eV": -4.8, "upper_mark_eV": -1.4}}, "states_at_the_fermi_level_per_eV_per_atom": 0.36, "mean_states_per_eV_per_atom_in_ranges_from_the_fermi_level": {"−1.5 to 0 eV": 0.77, "−0.3 to 0 eV": 0.44, "0 to 0.3 eV": 0.32, "0 to 1.5 eV": 1.01}, "shares_at_the_fermi_level_percent": {"Nb 4d": 37, "Ta 5d": 23, "Ru 4d": 22, "the rest": 18}, "states_at_the_fermi_level_per_eV_per_atom_of_its_element": {"Ta 5d": 0.25, "Nb 4d": 0.4, "Ru 4d": 0.24}}, "ground_state": {"method": "r²SCAN", "program": "our DFT code", "energy_above_hull_meV_per_atom": 0, "magnetic_order": "none"}, "notes_on_the_results": {"notes": ["Within 1.5 eV of the Fermi level the density of states, per eV and atom and averaged over about 0.1 eV, is highest (1.68) at +1.40 eV. Within 1.5 eV of the Fermi level it is lowest (0.32) at +0.15 eV."]}, "run_times": {"this_property": ["Our DFT code, r²SCAN single point with density of states (6 atoms, 567 k-points, 3,468-point k-mesh for the density of states): 20 s on 16 vCPUs (AMD EPYC)."]}}